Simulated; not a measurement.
{"formula": "Zr3NiRhCuAl3", "space_group": "P-6", "property": "Bader charges", "method": {"name": "r²SCAN, with Bader's analysis of the density", "program": "our DFT code", "known_error": "In our tests on over 100 crystals, our DFT code's and VASP's mean charges of an element differed by 0.01 e in the median, and by about 0.3 e at most, in perchlorates, where our DFT code's match a calculation with all the electrons."}, "notes": ["A Bader charge is not an oxidation state: in a salt it's usually smaller, and in an alloy it also counts how the atoms share the space.", "Our own script averages the atoms' charges, and gives any maximum of the density on a bond between two like atoms of a non-metal or metalloid to those atoms.", "Electrons between the atoms, as in an electride, count as an atom's unless the density has a maximum there."], "structure": {"cell": {"a": 6.982, "c": 3.524}, "sites": [["Zr", "3j", 0.0042, 0.4062, 0], ["Ni", "1a", 0, 0, 0], ["Rh", "1d", "1/3", "2/3", 0.5], ["Cu", "1f", "2/3", "1/3", 0.5], ["Al", "3k", 0.2466, 0.2425, 0.5]], "relaxed_in": "r²SCAN", "starting_structure": "a calculated one from the Open Quantum Materials Database"}, "values": {"mean_charges_e": {"Zr": 1.52, "Ni": -3.02, "Rh": -2.65, "Cu": -1.77, "Al": 0.96}, "mean_basin_volumes_Å3": {"Zr": 14.4, "Ni": 24.5, "Rh": 26.1, "Cu": 20.9, "Al": 11.3}}, "ground_state": {"method": "r²SCAN", "program": "our DFT code", "energy_above_hull_meV_per_atom": 2, "magnetic_order": "none"}, "run_times": {"this_property": ["Our DFT code, r²SCAN single point with Bader charges (9 atoms, 686 k-points): 30 s on 4 vCPUs (AMD EPYC)."]}}